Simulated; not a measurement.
{"material": "amorphous Si₇₂B₂₈ oxide", "family": "silicate glasses and oxynitrides", "design": {"base": "Si", "second": "B", "second_percent": 28, "third": null, "third_percent": 0, "fourth": null, "fourth_percent": 0, "nitrogen": 0}, "nominal_atomic_percent": {"B": 9.79, "O": 65.03, "Si": 25.17}, "method": "One cell of this glass, which learned potentials quenched from the melt and DFT then relaxed. One cell's values scatter about the glass's. Springs kept the hot anions from pairing. So fast a quench leaves more disorder than a real glass has, and the composition may really crystallise or unmix. VASP then calculated the cells in r²SCAN+rVV10 at one k-point, without spin. A cell counts as relaxed if no force is over 0.15 eV/Å. A learned potential proposes how the ions follow a strain or a field, and directions in which it slides are pinned. That can leave one cell's modulus a fifth too high. The moduli are Voigt's averages, an upper bound. Neighbours are counted within 1.32 times the cation's usual distance to its three nearest anions, and their means are over the cations. The mean bond length averages each kind of bond's median. The formation energy is from the elements' crystals and molecules, whose runs had their own cutoff and k-meshes, with no correction. The electrons' responses are plain r²SCAN's. The spectrum is of independent electrons on a finer mesh, with the empty bands raised by HSE06's shift. Tauc's line is fitted where α is 30,000 to 200,000 per cm, and no gap is given where it ends well below the cells' lowest transitions. The index is at 633 nm, from ε∞ in a finite field, with that spectrum's dispersion.", "check_against_measurements": {"summary": "Against measurements on dense films and bulk glasses of oxides and oxynitrides, this method's mean error, and its root-mean-square error in a change, were: density 1% low and 5% (45 cases); Young's modulus 18% low and 21% (29 cases); index 1% high and 3% (34 cases); dielectric constant κ 3% low and 37% (76 cases); Tauc gap 13% low and 23% (31 cases, and 1 with no value). Over amorphous materials of all sorts, they were 1% high and 2% for 50 bond lengths, and 1% high and 13% for 53 coordination numbers. No formation energy or thermal conductivity was compared.", "properties": {"density": {"bar": "met", "least_change_taken_as_resolved": "12%"}, "Young's modulus": {"bar": "missed, with an error in a change of 21% (23% among films), against a bar of 11% and 64% for predicting no change", "least_change_taken_as_resolved": "26%"}, "refractive index": {"bar": "missed, with an error in a change of 4.1% among films, against a bar of 3.5% and 19% for predicting no change", "least_change_taken_as_resolved": "7%"}, "dielectric constant κ": {"bar": "missed, with an error in a change of 37% (45% among films), against a bar of 15% and 90% for predicting no change", "least_change_taken_as_resolved": "45%"}, "Tauc gap": {"bar": "missed, with an error in a change of 23%, against a bar of 9% and 39% for predicting no change", "least_change_taken_as_resolved": "26%"}, "mean bond length": {"bar": "missed, with an error in a change of 2.7% among films, against a bar of 2% and 22% for predicting no change", "least_change_taken_as_resolved": "4%"}, "mean coordination number": {"bar": "missed, with an error in a change of 13% (15% among films), against a bar of 10% and 69% for predicting no change", "least_change_taken_as_resolved": "17%"}}}, "atoms_in_the_cell": {"B": 10, "O": 65, "Si": 25}, "density_g_per_cm3": 1.983, "youngs_modulus_gpa": 51.938, "mean_coordination": 3.714, "mean_bond_length_angstrom": 1.559, "formation_energy_ev_per_atom": -2.879, "bulk_modulus_gpa": 33.0, "shear_modulus_gpa": 20.982, "failures": [], "structure_from_the_learned_potential": {"cubic_cell_side_angstrom": 11.575, "positions_angstrom": {"B": [[11.348, 2.78, 7.854], [0.491, 5.903, 0.12], [9.778, 1.999, 0.491], [2.505, 9.675, 11.331], [0.026, 3.481, 0.281], [2.635, 10.989, 6.843], [0.072, 0.901, 9.352], [1.294, 6.747, 9.467], [8.158, 2.389, 10.221], [1.329, 3.277, 9.631]], "O": [[6.679, 8.054, 0.016], [7.13, 11.005, 8.096], [2.627, 3.189, 9.953], [2.496, 7.094, 8.934], [9.335, 7.476, 7.697], [9.36, 9.534, 4.143], [6.083, 10.688, 10.486], [4.707, 0.032, 3.573], [1.603, 9.067, 0.581], [10.917, 1.617, 8.439], [5.926, 9.631, 2.09], [10.867, 9.141, 1.968], [10.674, 10.096, 8.355], [8.274, 11.385, 5.799], [11.025, 0.147, 10.305], [1.431, 0.892, 9.205], [9.367, 2.425, 10.84], [1.417, 10.467, 7.111], [7.053, 3.435, 0.96], [5.694, 11.141, 5.93], [9.041, 1.102, 1.208], [7.527, 3.595, 10.001], [10.815, 9.176, 10.894], [3.794, 9.892, 0.168], [3.828, 0.512, 10.369], [3.407, 11.287, 7.94], [0.86, 3.47, 8.347], [5.24, 6.312, 4.834], [11.533, 7.024, 0.651], [6.752, 1.79, 6.865], [5.24, 0.346, 1.066], [7.519, 1.244, 9.894], [5.076, 3.167, 10.778], [4.516, 1.898, 5.58], [8.035, 2.553, 3.209], [10.823, 10.925, 5.809], [4.271, 6.55, 7.159], [11.479, 8.437, 6.548], [0.251, 4.728, 0.773], [2.114, 10.113, 10.083], [6.291, 4.575, 3.184], [4.57, 2.595, 8.181], [11.199, 5.839, 6.755], [8.83, 4.97, 7.515], [3.072, 11.228, 5.582], [0.121, 7.177, 8.929], [7.635, 6.648, 9.452], [6.846, 6.541, 6.974], [9.68, 4.834, 4.916], [9.674, 0.54, 3.73], [10.109, 7.077, 3.414], [8.783, 4.932, 2.437], [4.225, 5.007, 9.174], [6.013, 7.085, 2.373], [5.597, 4.236, 6.439], [1.281, 5.926, 10.571], [6.147, 5.544, 11.254], [5.077, 7.387, 9.613], [0.405, 3.086, 10.616], [8.308, 8.439, 2.004], [10.876, 2.597, 1.041], [8.689, 10.421, 10.113], [10.656, 3.237, 6.776], [7.251, 0.111, 2.844], [7.751, 6.486, 4.256]], "Si": [[7.366, 11.231, 9.668], [5.366, 2.66, 6.758], [11.473, 10.002, 6.946], [4.134, 3.439, 9.491], [5.5, 5.867, 6.365], [10.073, 4.707, 6.478], [9.659, 8.559, 2.89], [6.986, 0.174, 6.681], [7.539, 3.869, 2.433], [5.774, 11.207, 2.424], [2.692, 11.476, 9.389], [4.494, 0.315, 5.149], [0.031, 8.64, 0.614], [8.137, 6.397, 7.93], [4.768, 11.145, 11.308], [6.291, 6.136, 3.637], [9.15, 5.826, 3.756], [6.43, 3.969, 11.142], [6.394, 6.936, 10.464], [10.938, 7.249, 7.491], [3.998, 6.532, 8.749], [6.743, 8.322, 1.617], [8.526, 1.088, 2.741], [10.285, 10.326, 9.911], [9.518, 10.975, 4.867]]}}, "structure_relaxed_by_dft": {"cubic_cell_side_angstrom": 11.571, "positions_angstrom": {"B": [[11.335, 2.781, 7.853], [0.463, 5.883, 0.119], [9.765, 1.968, 0.482], [2.51, 9.678, 11.333], [0.009, 3.46, 0.296], [2.632, 10.993, 6.844], [0.07, 0.9, 9.357], [1.281, 6.724, 9.462], [8.151, 2.381, 10.205], [1.327, 3.279, 9.643]], "O": [[6.69, 8.063, 0.018], [7.135, 10.994, 8.086], [2.63, 3.196, 9.944], [2.499, 7.077, 8.965], [9.331, 7.483, 7.671], [9.366, 9.531, 4.155], [6.076, 10.679, 10.479], [4.698, 0.035, 3.569], [1.601, 9.072, 0.579], [10.916, 1.607, 8.431], [5.925, 9.636, 2.088], [10.865, 9.146, 1.969], [10.669, 10.088, 8.357], [8.271, 11.391, 5.784], [11.015, 0.146, 10.309], [1.432, 0.9, 9.224], [9.359, 2.412, 10.828], [1.413, 10.478, 7.126], [7.076, 3.431, 0.947], [5.689, 11.141, 5.925], [9.015, 1.073, 1.192], [7.524, 3.594, 9.983], [10.81, 9.168, 10.892], [3.799, 9.902, 0.181], [3.827, 0.525, 10.376], [3.408, 11.298, 7.94], [0.835, 3.482, 8.366], [5.233, 6.305, 4.828], [11.534, 7.025, 0.644], [6.755, 1.79, 6.862], [5.259, 0.359, 1.063], [7.502, 1.239, 9.887], [5.079, 3.169, 10.786], [4.512, 1.899, 5.585], [8.056, 2.555, 3.196], [10.82, 10.933, 5.817], [4.269, 6.545, 7.166], [11.483, 8.442, 6.538], [0.192, 4.719, 0.783], [2.13, 10.109, 10.076], [6.296, 4.571, 3.17], [4.578, 2.594, 8.186], [11.193, 5.838, 6.743], [8.832, 4.975, 7.515], [3.064, 11.228, 5.579], [0.123, 7.182, 8.91], [7.641, 6.664, 9.444], [6.843, 6.537, 6.966], [9.674, 4.827, 4.906], [9.685, 0.532, 3.716], [10.11, 7.079, 3.418], [8.784, 4.944, 2.422], [4.246, 5.009, 9.179], [6.015, 7.088, 2.372], [5.602, 4.236, 6.439], [1.23, 5.883, 10.55], [6.167, 5.548, 11.248], [5.079, 7.394, 9.618], [0.421, 3.063, 10.64], [8.307, 8.444, 2.014], [10.862, 2.556, 1.045], [8.681, 10.415, 10.111], [10.648, 3.234, 6.769], [7.243, 0.119, 2.868], [7.749, 6.479, 4.254]], "Si": [[7.358, 11.222, 9.659], [5.368, 2.661, 6.762], [11.472, 10.005, 6.948], [4.139, 3.44, 9.496], [5.495, 5.865, 6.362], [10.067, 4.703, 6.468], [9.662, 8.563, 2.896], [6.988, 0.174, 6.674], [7.55, 3.869, 2.42], [5.773, 11.211, 2.426], [2.694, 11.482, 9.391], [4.487, 0.318, 5.146], [0.033, 8.637, 0.617], [8.135, 6.404, 7.92], [4.771, 11.151, 11.308], [6.286, 6.131, 3.633], [9.151, 5.826, 3.75], [6.439, 3.97, 11.135], [6.403, 6.945, 10.463], [10.936, 7.252, 7.474], [4.003, 6.532, 8.756], [6.744, 8.326, 1.619], [8.527, 1.08, 2.736], [10.278, 10.32, 9.914], [9.522, 10.978, 4.867]]}}, "run_times": ["melt and quench on the learned potential PET-MAD-S 1.6, 6 runs (100 to 103 atoms): 3,117 to 4,830 s each on 4 vCPUs (AMD EPYC, Intel Xeon).", "r²SCAN+rVV10 relaxation in VASP, 6 runs (100 to 103 atoms): 241 to 648 s each on 16 vCPUs (AMD EPYC, Intel Xeon).", "r²SCAN response to a field in VASP, 4 runs (100 to 103 atoms): 569 to 1,687 s each on 16 vCPUs (AMD EPYC, Intel Xeon).", "r²SCAN response to a field in VASP (again, by damped steps, as the Born charges had missed their sum rule), 3 runs (100 to 103 atoms): 1,011 to 1,129 s each on 16 vCPUs (Intel Xeon).", "r²SCAN+rVV10 force constants in VASP, 4 runs (100 to 103 atoms): 409 to 739 s each on 16 vCPUs (AMD EPYC, Intel Xeon).", "r²SCAN+rVV10 elastic constants in VASP, 6 runs (100 to 103 atoms): 703 to 1,034 s each on 16 vCPUs (AMD EPYC, Intel Xeon).", "HSE06 levels in VASP, 4 runs (100 to 103 atoms): 112 to 147 s each on 16 vCPUs (AMD EPYC, Intel Xeon).", "r²SCAN optical spectrum in VASP, 4 runs (100 to 103 atoms): 348 to 717 s each on 16 vCPUs (AMD EPYC, Intel Xeon)."]}